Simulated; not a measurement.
{"material": "amorphous La₀.₆Al₀.₄O₁.₅ on SiGe", "family": "amorphous insulators on silicon, germanium and other cubic channels", "design": {"channel": "SiGe", "host": "La", "guest": "Al", "share": 0.4, "nitrogen": 0}, "what": "one periodic stack of amorphous La₀.₆Al₀.₄O₁.₅ and SiGe(001), with two interfaces", "formula": "Al19La29Ge44O88Si44", "method": "A stack is periodic, with two abrupt interfaces on SiGe(001), and has no native oxide, interlayer, hydrogen or fixed charge. The insulator has just enough extra anions to take the electrons of the faces' cut bonds. The channel is an unstrained, ordered cell of eight atoms, and not a random alloy. The insulator was melted and quenched between the faces by the learned potential PET-MAD, with every mass set to 25 u, under restraints that keep the channel whole, its back bonds free of anions, the anions apart and the film unpolarised. Then r²SCAN relaxed it for up to about eight steps at one k-point, with the channel's inner planes held, and lined up the two sides by the potentials at their atoms. The insulator's edges are medians over 6 cells of the glass alone, which PET-MAD quenched and r²SCAN relaxed. They are from PBE0 with 1/ε∞ of exact exchange, in one snapshot of PET-MAD's zero-point and 300 K vibrations. The channel's edges are HSE06's at r²SCAN's lattice, with the valence edge raised as spin–orbit coupling raises r²SCAN's. The code is our DFT code, but for the channel's lattice and spin–orbit shift and the glass's ε∞, which are VASP's.", "check_against_measurements": {"summary": "This method failed its check, against internal photoemission from one group on 12 channels and photoemission from seven groups on silicon. Between channels, a change in the insulator's conduction edge over the channel's valence edge was 0.68 eV off (root mean square), where 0.5 was allowed and predicting no change gives 0.70. A change of insulator was 0.69 eV off for electrons, against 0.64, and 0.87 for holes, against 0.92. Without silica, both were about twice as far off as predicting no change. Against internal photoemission, the conduction edges of insulators other than silica lay 0.5 eV too low on silicon, on average, and 0.5 eV too high on germanium. Barriers for holes were 0.7 eV too high on average, and Al₂O₃'s and HfO₂'s on silicon 0.9 to 2.3 eV too high. Nine of the alloy channels weren't compared, SiGe among them. The channel's gap, which the barrier for electrons subtracts, is unchecked, as are the density, the permittivity and the bonds.", "properties": {}}, "caveats": ["The potential feels no long-range field, and it sets where the ions near the interface end up, and so the interface's dipole. Melting eight pairs again in r²SCAN moved their mean barriers by up to 0.7 eV, and the standard errors leave that out.", "A stack has a gap if r²SCAN gives it over 0.3 eV at its one k-point. The others are averaged in, and the mean is unsound if they are the majority.", "By our own rule, a cell is partly crystallised if its cations' strongest Bragg peak is over half a perfect crystal's. Glassy ones have 0.15 to 0.4 of it, and some lie between.", "The hybrid's gaps of these glasses can miss those of real films by about 2 eV either way. Silica's is 9.9 eV against a measured 8.9 (Afanas'ev and Stesmans, 2000)."], "this_stack": {"electron_barrier_ev": 3.04, "hole_barrier_ev": 2.047, "r2scan_gap_at_one_k_point_ev": 0.226}, "mean_of_all_stacks": {"electron_barrier_ev": 2.449, "hole_barrier_ev": 2.639, "percent_with_a_gap": 60.0}, "partly_crystallised": false, "strongest_bragg_peak_of_the_cations": 0.199, "mean_atom_of_the_channel_faces": {"bonds_to_insulator_anions": 1.938, "bonds_to_insulator_cations": 0.0, "bonds_along_the_face": 0.0, "share_with_under_four_bonds": 0.125}, "largest_force_left_ev_angstrom": 0.387, "quench_ps": 14.4, "structure_from_learned_potential": {"lattice_angstrom": [[11.106, 0.0, 0.0], [0.0, 11.106, 0.0], [0.0, 0.0, 31.768]], "sites_fractional": [["Si", 0.9918, 0.9812, 0.4424], ["Ge", 0.2703, 0.271, 0.4365], ["Si", 0.032, 0.5204, 0.4373], ["Ge", 0.2288, 0.7463, 0.4284], ["Si", 0.5415, 0.0093, 0.4392], ["Ge", 0.7247, 0.2483, 0.4356], ["Si", 0.486, 0.4794, 0.4333], ["Ge", 0.7657, 0.7629, 0.4453], ["Si", 0.1278, 0.3798, 0.3923], ["Ge", 0.3881, 0.118, 0.3969], ["Si", 0.1051, 0.879, 0.3892], ["Ge", 0.3847, 0.6295, 0.3924], ["Si", 0.6135, 0.3734, 0.3877], ["Ge", 0.8837, 0.1275, 0.3985], ["Si", 0.6429, 0.8762, 0.3933], ["Ge", 0.8833, 0.6314, 0.3967], ["Si", 0.0044, 0.2503, 0.3516], ["Ge", 0.2478, 0.0033, 0.3516], ["Si", 0.998, 0.7464, 0.3475], ["Ge", 0.252, 0.5047, 0.3491], ["Si", 0.497, 0.243, 0.348], ["Ge", 0.7557, 0.0086, 0.3501], ["Si", 0.511, 0.7556, 0.3505], ["Ge", 0.7507, 0.5049, 0.3513], ["Si", 0.1223, 0.125, 0.3059], ["Ge", 0.3778, 0.375, 0.3059], ["Si", 0.1223, 0.625, 0.3059], ["Ge", 0.3778, 0.875, 0.3059], ["Si", 0.6223, 0.125, 0.3059], ["Ge", 0.8778, 0.375, 0.3059], ["Si", 0.6223, 0.625, 0.3059], ["Ge", 0.8778, 0.875, 0.3059], ["Si", 0.0027, 0.0, 0.2622], ["Ge", 0.2472, 0.25, 0.2622], ["Si", 0.0027, 0.5, 0.2622], ["Ge", 0.2472, 0.75, 0.2622], ["Si", 0.5027, 0.0, 0.2622], ["Ge", 0.7472, 0.25, 0.2622], ["Si", 0.5027, 0.5, 0.2622], ["Ge", 0.7472, 0.75, 0.2622], ["Si", 0.1223, 0.375, 0.2185], ["Ge", 0.3778, 0.125, 0.2185], ["Si", 0.1223, 0.875, 0.2185], ["Ge", 0.3778, 0.625, 0.2185], ["Si", 0.6223, 0.375, 0.2185], ["Ge", 0.8778, 0.125, 0.2185], ["Si", 0.6223, 0.875, 0.2185], ["Ge", 0.8778, 0.625, 0.2185], ["Si", 0.0027, 0.25, 0.1748], ["Ge", 0.2472, 0.0, 0.1748], ["Si", 0.0027, 0.75, 0.1748], ["Ge", 0.2472, 0.5, 0.1748], ["Si", 0.5027, 0.25, 0.1748], ["Ge", 0.7472, 0.0, 0.1748], ["Si", 0.5027, 0.75, 0.1748], ["Ge", 0.7472, 0.5, 0.1748], ["Si", 0.1223, 0.125, 0.1311], ["Ge", 0.3778, 0.375, 0.1311], ["Si", 0.1223, 0.625, 0.1311], ["Ge", 0.3778, 0.875, 0.1311], ["Si", 0.6223, 0.125, 0.1311], ["Ge", 0.8778, 0.375, 0.1311], ["Si", 0.6223, 0.625, 0.1311], ["Ge", 0.8778, 0.875, 0.1311], ["Si", 0.0037, 0.9996, 0.0862], ["Ge", 0.2501, 0.2491, 0.0855], ["Si", 0.9996, 0.5058, 0.088], ["Ge", 0.2429, 0.75, 0.0868], ["Si", 0.5018, 0.9993, 0.0862], ["Ge", 0.7485, 0.2488, 0.088], ["Si", 0.5065, 0.4964, 0.0867], ["Ge", 0.743, 0.752, 0.0839], ["Si", 0.1242, 0.3859, 0.0459], ["Ge", 0.3796, 0.1218, 0.0402], ["Si", 0.1129, 0.868, 0.0409], ["Ge", 0.3758, 0.6234, 0.0451], ["Si", 0.6074, 0.351, 0.0445], ["Ge", 0.8849, 0.1298, 0.0432], ["Si", 0.6167, 0.8793, 0.0388], ["Ge", 0.8775, 0.6241, 0.0407], ["Si", 0.0034, 0.2747, 0.0016], ["Ge", 0.2568, 0.9749, 0.9962], ["Si", 0.0108, 0.731, 0.9934], ["Ge", 0.2308, 0.5201, 0.9974], ["Si", 0.5016, 0.1902, 0.9822], ["Ge", 0.7472, 0.0184, 0.9971], ["Si", 0.4662, 0.7606, 0.9987], ["Ge", 0.7632, 0.4594, 0.0073], ["O", 0.1289, 0.5139, 0.5639], ["O", 0.9337, 0.8115, 0.5561], ["O", 0.3491, 0.6626, 0.637], ["O", 0.3616, 0.8545, 0.9837], ["O", 0.5391, 0.0249, 0.6797], ["O", 0.1288, 0.988, 0.559], ["Al", 0.7812, 0.7574, 0.7491], ["O", 0.5823, 0.3594, 0.5457], ["O", 0.023, 0.264, 0.7836], ["O", 0.6823, 0.8054, 0.9265], ["O", 0.1423, 0.7591, 0.8535], ["La", 0.2903, 0.241, 0.9188], ["O", 0.631, 0.1204, 0.4546], ["O", 0.8313, 0.7663, 0.6961], ["O", 0.1009, 0.0691, 0.6891], ["O", 0.4638, 0.1334, 0.5324], ["O", 0.7549, 0.4464, 0.8731], ["O", 0.8461, 0.9458, 0.8902], ["O", 0.8819, 0.3356, 0.5634], ["La", 0.5609, 0.7609, 0.5253], ["O", 0.9799, 0.9195, 0.6324], ["La", 0.5313, 0.5393, 0.6026], ["O", 0.7328, 0.479, 0.9528], ["O", 0.6441, 0.1495, 0.9827], ["O", 0.4879, 0.9292, 0.4761], ["O", 0.1968, 0.8938, 0.7607], ["O", 0.858, 0.7063, 0.8684], ["O", 0.396, 0.3662, 0.8708], ["O", 0.734, 0.2569, 0.808], ["La", 0.5011, 0.2165, 0.8206], ["Al", 0.7511, 0.288, 0.8609], ["O", 0.1321, 0.4866, 0.7652], ["Al", 0.5414, 0.8854, 0.6448], ["O", 0.6938, 0.9415, 0.6351], ["La", 0.9465, 0.5499, 0.7328], ["Al", 0.5925, 0.9446, 0.7948], ["O", 0.9711, 0.0131, 0.7669], ["Al", 0.056, 0.8757, 0.5853], ["O", 0.3197, 0.5696, 0.8233], ["O", 0.0937, 0.6708, 0.7005], ["La", 0.0423, 0.1882, 0.5415], ["Al", 0.8535, 0.9181, 0.5241], ["O", 0.5085, 0.4256, 0.7769], ["O", 0.856, 0.3765, 0.7108], ["La", 0.8459, 0.1807, 0.7521], ["O", 0.6592, 0.4106, 0.6437], ["La", 0.6449, 0.4238, 0.7216], ["O", 0.7345, 0.3296, 0.4832], ["La", 0.025, 0.8692, 0.7108], ["O", 0.4237, 0.3457, 0.611], ["La", 0.9207, 0.5258, 0.5472], ["O", 0.7015, 0.8974, 0.5336], ["Al", 0.5476, 0.2948, 0.64], ["O", 0.5262, 0.7836, 0.6886], ["O", 0.4598, 0.3211, 0.9652], ["O", 0.266, 0.8104, 0.4763], ["La", 0.8565, 0.3302, 0.6352], ["O", 0.9423, 0.5048, 0.8144], ["O", 0.9591, 0.5062, 0.9052], ["O", 0.3662, 0.8177, 0.5548], ["O", 0.0825, 0.2308, 0.962], ["O", 0.196, 0.0057, 0.9449], ["O", 0.4404, 0.1027, 0.9465], ["Al", 0.3197, 0.7991, 0.6078], ["O", 0.464, 0.8675, 0.8956], ["Al", 0.8559, 0.4003, 0.9254], ["O", 0.8694, 0.0716, 0.533], ["La", 0.3868, 0.9071, 0.7278], ["Al", 0.0606, 0.4007, 0.8063], ["O", 0.0837, 0.0417, 0.4733], ["O", 0.1633, 0.7637, 0.5981], ["O", 0.1528, 0.4058, 0.8525], ["La", 0.1463, 0.5854, 0.896], ["La", 0.5227, 0.6298, 0.8013], ["O", 0.3332, 0.1177, 0.7214], ["La", 0.1882, 0.6888, 0.7827], ["O", 0.2379, 0.2035, 0.573], ["O", 0.3837, 0.3881, 0.4527], ["O", 0.9468, 0.7876, 0.9521], ["O", 0.4993, 0.6749, 0.9588], ["Al", 0.4285, 0.6618, 0.6865], ["O", 0.4098, 0.5638, 0.5429], ["Al", 0.9863, 0.0727, 0.6506], ["La", 0.9848, 0.0727, 0.9205], ["La", 0.3715, 0.3261, 0.5394], ["O", 0.0238, 0.1915, 0.618], ["O", 0.7045, 0.5746, 0.5403], ["O", 0.6129, 0.2495, 0.8848], ["La", 0.6157, 0.0194, 0.9081], ["O", 0.585, 0.7528, 0.6049], ["O", 0.5497, 0.6268, 0.874], ["Al", 0.3002, 0.4136, 0.8303], ["O", 0.6498, 0.1837, 0.6211], ["Al", 0.689, 0.0831, 0.6639], ["O", 0.079, 0.0271, 0.8609], ["O", 0.1377, 0.6195, 0.4507], ["Al", 0.8691, 0.5517, 0.8598], ["O", 0.3495, 0.6641, 0.7348], ["O", 0.2614, 0.4697, 0.9458], ["O", 0.6104, 0.0293, 0.8397], ["Al", 0.6536, 0.4511, 0.5096], ["O", 0.2984, 0.3019, 0.7906], ["O", 0.6619, 0.1924, 0.7114], ["La", 0.2491, 0.1972, 0.6443], ["O", 0.895, 0.3638, 0.9824], ["O", 0.8885, 0.8908, 0.4658], ["O", 0.4884, 0.5205, 0.686], ["Al", 0.5468, 0.7428, 0.9106], ["Al", 0.5013, 0.1424, 0.7154], ["O", 0.1923, 0.3818, 0.6722], ["O", 0.8476, 0.1074, 0.6735], ["O", 0.9233, 0.5479, 0.6247], ["La", 0.664, 0.1544, 0.5429], ["La", 0.2746, 0.9302, 0.8772], ["O", 0.5229, 0.0614, 0.7643], ["La", 0.549, 0.4501, 0.9137], ["O", 0.5705, 0.5329, 0.47], ["O", 0.3374, 0.1181, 0.8605], ["O", 0.1188, 0.6381, 0.9773], ["La", 0.2374, 0.6552, 0.5281], ["O", 0.8634, 0.2543, 0.9002], ["O", 0.7276, 0.879, 0.7781], ["O", 0.2294, 0.2326, 0.4876], ["O", 0.9393, 0.7451, 0.7696], ["O", 0.7143, 0.6143, 0.7562], ["La", 0.7976, 0.7726, 0.6238], ["La", 0.301, 0.0085, 0.5177], ["La", 0.1383, 0.56, 0.6366], ["La", 0.9448, 0.8879, 0.8256], ["O", 0.9782, 0.4619, 0.4784], ["O", 0.3814, 0.915, 0.6363], ["La", 0.1671, 0.1174, 0.7703], ["Al", 0.8308, 0.7992, 0.9124], ["O", 0.4777, 0.8345, 0.7917], ["La", 0.324, 0.4184, 0.7282], ["O", 0.4652, 0.2786, 0.6881]]}, "structure_after_r2scan": {"lattice_angstrom": [[11.106, 0.0, 0.0], [0.0, 11.106, 0.0], [0.0, 0.0, 31.768]], "sites_fractional": [["Si", 0.9858, 0.9789, 0.444], ["Ge", 0.2649, 0.272, 0.4378], ["Si", 0.027, 0.5212, 0.4391], ["Ge", 0.2249, 0.7464, 0.4307], ["Si", 0.5379, 0.0075, 0.4414], ["Ge", 0.7176, 0.2488, 0.4384], ["Si", 0.4814, 0.4786, 0.4351], ["Ge", 0.7591, 0.762, 0.4484], ["Si", 0.1236, 0.3805, 0.3923], ["Ge", 0.3833, 0.1173, 0.3972], ["Si", 0.1024, 0.8778, 0.3905], ["Ge", 0.3816, 0.6311, 0.3939], ["Si", 0.6113, 0.3739, 0.389], ["Ge", 0.879, 0.1289, 0.4005], ["Si", 0.6392, 0.8748, 0.3931], ["Ge", 0.8758, 0.6332, 0.3963], ["Si", 0.0017, 0.249, 0.3522], ["Ge", 0.2454, 0.0004, 0.352], ["Si", 0.9968, 0.7447, 0.3484], ["Ge", 0.2514, 0.5041, 0.35], ["Si", 0.4964, 0.2423, 0.3492], ["Ge", 0.7536, 0.0077, 0.3511], ["Si", 0.5085, 0.7544, 0.3509], ["Ge", 0.7491, 0.5025, 0.3515], ["Si", 0.1223, 0.125, 0.3059], ["Ge", 0.3778, 0.375, 0.3059], ["Si", 0.1223, 0.625, 0.3059], ["Ge", 0.3778, 0.875, 0.3059], ["Si", 0.6223, 0.125, 0.3059], ["Ge", 0.8778, 0.375, 0.3059], ["Si", 0.6223, 0.625, 0.3059], ["Ge", 0.8778, 0.875, 0.3059], ["Si", 0.0027, 0.0, 0.2622], ["Ge", 0.2472, 0.25, 0.2622], ["Si", 0.0027, 0.5, 0.2622], ["Ge", 0.2472, 0.75, 0.2622], ["Si", 0.5027, 0.0, 0.2622], ["Ge", 0.7472, 0.25, 0.2622], ["Si", 0.5027, 0.5, 0.2622], ["Ge", 0.7472, 0.75, 0.2622], ["Si", 0.1223, 0.375, 0.2185], ["Ge", 0.3778, 0.125, 0.2185], ["Si", 0.1223, 0.875, 0.2185], ["Ge", 0.3778, 0.625, 0.2185], ["Si", 0.6223, 0.375, 0.2185], ["Ge", 0.8778, 0.125, 0.2185], ["Si", 0.6223, 0.875, 0.2185], ["Ge", 0.8778, 0.625, 0.2185], ["Si", 0.0027, 0.25, 0.1748], ["Ge", 0.2472, 0.0, 0.1748], ["Si", 0.0027, 0.75, 0.1748], ["Ge", 0.2472, 0.5, 0.1748], ["Si", 0.5027, 0.25, 0.1748], ["Ge", 0.7472, 0.0, 0.1748], ["Si", 0.5027, 0.75, 0.1748], ["Ge", 0.7472, 0.5, 0.1748], ["Si", 0.1223, 0.125, 0.1311], ["Ge", 0.3778, 0.375, 0.1311], ["Si", 0.1223, 0.625, 0.1311], ["Ge", 0.3778, 0.875, 0.1311], ["Si", 0.6223, 0.125, 0.1311], ["Ge", 0.8778, 0.375, 0.1311], ["Si", 0.6223, 0.625, 0.1311], ["Ge", 0.8778, 0.875, 0.1311], ["Si", 0.0093, 0.9951, 0.0869], ["Ge", 0.2497, 0.2487, 0.0869], ["Si", 0.0001, 0.5049, 0.0888], ["Ge", 0.2463, 0.7495, 0.0867], ["Si", 0.4976, 0.0023, 0.0872], ["Ge", 0.7513, 0.2444, 0.0884], ["Si", 0.5065, 0.4953, 0.0871], ["Ge", 0.7455, 0.75, 0.0852], ["Si", 0.1277, 0.3876, 0.0471], ["Ge", 0.3768, 0.125, 0.0409], ["Si", 0.1213, 0.8717, 0.0403], ["Ge", 0.3815, 0.6234, 0.0447], ["Si", 0.6146, 0.3519, 0.0454], ["Ge", 0.9023, 0.1337, 0.0442], ["Si", 0.6106, 0.874, 0.0421], ["Ge", 0.8807, 0.6244, 0.042], ["Si", 0.0095, 0.2815, 0.001], ["Ge", 0.2615, 0.9806, 0.9933], ["Si", 0.0173, 0.7314, 0.9971], ["Ge", 0.2346, 0.5225, 0.9991], ["Si", 0.518, 0.2135, 0.9921], ["Ge", 0.7371, 0.0287, 0.0109], ["Si", 0.469, 0.7643, 0.9986], ["Ge", 0.768, 0.4609, 0.0085], ["O", 0.1179, 0.5157, 0.5669], ["O", 0.9295, 0.808, 0.5566], ["O", 0.3348, 0.6636, 0.6418], ["O", 0.3615, 0.8537, 0.9846], ["O", 0.5234, 0.0247, 0.6834], ["O", 0.1181, 0.9881, 0.5621], ["Al", 0.7593, 0.7524, 0.749], ["O", 0.572, 0.3578, 0.5496], ["O", 0.0059, 0.267, 0.7926], ["O", 0.6964, 0.8402, 0.9285], ["O", 0.1413, 0.7653, 0.8555], ["La", 0.3146, 0.24, 0.9239], ["O", 0.6277, 0.1177, 0.456], ["O", 0.8104, 0.7702, 0.6966], ["O", 0.0819, 0.068, 0.6917], ["O", 0.4539, 0.1327, 0.5338], ["O", 0.7586, 0.4668, 0.875], ["O", 0.891, 0.9636, 0.8956], ["O", 0.8696, 0.3366, 0.5649], ["La", 0.5469, 0.7586, 0.5289], ["O", 0.963, 0.9204, 0.6336], ["La", 0.5156, 0.5389, 0.607], ["O", 0.7328, 0.4838, 0.9549], ["O", 0.6649, 0.1584, 0.9888], ["O", 0.4848, 0.927, 0.478], ["O", 0.1744, 0.8918, 0.7638], ["O", 0.8611, 0.7263, 0.8722], ["O", 0.4006, 0.3717, 0.8732], ["O", 0.7257, 0.2834, 0.8072], ["La", 0.5064, 0.2303, 0.8212], ["Al", 0.7536, 0.3112, 0.8598], ["O", 0.1313, 0.4772, 0.7698], ["Al", 0.5275, 0.8848, 0.6492], ["O", 0.6778, 0.9428, 0.6383], ["La", 0.9358, 0.5451, 0.7398], ["Al", 0.5641, 0.946, 0.7989], ["O", 0.9491, 0.0132, 0.7698], ["Al", 0.0449, 0.8753, 0.5879], ["O", 0.3092, 0.5729, 0.8311], ["O", 0.0798, 0.6679, 0.7066], ["La", 0.0278, 0.1897, 0.5441], ["Al", 0.8458, 0.9148, 0.526], ["O", 0.494, 0.4382, 0.7817], ["O", 0.8459, 0.3769, 0.7133], ["La", 0.8359, 0.1842, 0.7539], ["O", 0.645, 0.4091, 0.6466], ["La", 0.633, 0.4206, 0.7253], ["O", 0.7228, 0.3283, 0.4861], ["La", 0.0029, 0.8675, 0.7127], ["O", 0.4086, 0.3425, 0.6143], ["La", 0.9102, 0.529, 0.5501], ["O", 0.6973, 0.8845, 0.5386], ["Al", 0.5334, 0.2938, 0.6427], ["O", 0.5118, 0.7862, 0.6938], ["O", 0.4777, 0.3366, 0.9679], ["O", 0.2612, 0.8099, 0.4785], ["La", 0.8434, 0.3339, 0.6373], ["O", 0.9555, 0.5221, 0.8208], ["O", 0.9614, 0.5238, 0.9096], ["O", 0.3532, 0.8199, 0.5589], ["O", 0.0898, 0.2355, 0.9626], ["O", 0.2131, 0.021, 0.9419], ["O", 0.4599, 0.1147, 0.9585], ["Al", 0.307, 0.7992, 0.6119], ["O", 0.4723, 0.881, 0.9012], ["Al", 0.8572, 0.4147, 0.9259], ["O", 0.8566, 0.0689, 0.5336], ["La", 0.3624, 0.9122, 0.7283], ["Al", 0.0588, 0.4016, 0.8127], ["O", 0.0771, 0.0368, 0.4758], ["O", 0.1512, 0.7643, 0.6023], ["O", 0.1535, 0.3974, 0.858], ["La", 0.1561, 0.589, 0.8967], ["La", 0.5173, 0.6453, 0.8014], ["O", 0.315, 0.1215, 0.721], ["La", 0.1828, 0.6838, 0.7842], ["O", 0.2242, 0.2027, 0.5737], ["O", 0.378, 0.3869, 0.453], ["O", 0.9466, 0.7878, 0.9579], ["O", 0.5193, 0.6862, 0.9593], ["Al", 0.418, 0.6621, 0.6904], ["O", 0.3978, 0.5642, 0.5456], ["Al", 0.9695, 0.0725, 0.6526], ["La", 0.0189, 0.1167, 0.9034], ["La", 0.3603, 0.3254, 0.542], ["O", 0.0094, 0.1903, 0.6201], ["O", 0.6919, 0.5748, 0.544], ["O", 0.6217, 0.2667, 0.8863], ["La", 0.6052, 0.046, 0.9068], ["O", 0.5656, 0.7541, 0.6093], ["O", 0.5627, 0.6496, 0.8741], ["Al", 0.2994, 0.4137, 0.8336], ["O", 0.6345, 0.182, 0.6248], ["Al", 0.674, 0.0821, 0.6679], ["O", 0.1177, 0.0427, 0.8467], ["O", 0.1322, 0.6199, 0.4515], ["Al", 0.8743, 0.5726, 0.8642], ["O", 0.3459, 0.6675, 0.7401], ["O", 0.2723, 0.4755, 0.9481], ["O", 0.6265, 0.0361, 0.8376], ["Al", 0.643, 0.4499, 0.5136], ["O", 0.2957, 0.2956, 0.7957], ["O", 0.6477, 0.1847, 0.7175], ["La", 0.2303, 0.1957, 0.646], ["O", 0.8976, 0.3662, 0.9827], ["O", 0.881, 0.8898, 0.4672], ["O", 0.4751, 0.5204, 0.689], ["Al", 0.5671, 0.7625, 0.9122], ["Al", 0.4848, 0.1412, 0.7186], ["O", 0.1797, 0.3818, 0.6747], ["O", 0.8325, 0.1086, 0.6762], ["O", 0.9114, 0.5472, 0.6258], ["La", 0.6529, 0.1545, 0.5469], ["La", 0.3016, 0.9271, 0.8654], ["O", 0.4926, 0.0608, 0.7684], ["La", 0.5501, 0.4694, 0.9133], ["O", 0.5624, 0.5293, 0.473], ["O", 0.3898, 0.1167, 0.8722], ["O", 0.1248, 0.6397, 0.9805], ["La", 0.2251, 0.6567, 0.532], ["O", 0.8715, 0.2755, 0.8968], ["O", 0.6674, 0.8452, 0.7782], ["O", 0.2211, 0.2321, 0.4878], ["O", 0.912, 0.75, 0.7715], ["O", 0.7084, 0.6026, 0.7567], ["La", 0.7809, 0.7756, 0.6234], ["La", 0.2887, 0.0079, 0.5205], ["La", 0.1232, 0.5615, 0.6405], ["La", 0.9641, 0.8825, 0.8271], ["O", 0.972, 0.4634, 0.48], ["O", 0.3646, 0.9136, 0.642], ["La", 0.1493, 0.1197, 0.7727], ["Al", 0.8469, 0.822, 0.9162], ["O", 0.4309, 0.8535, 0.8058], ["La", 0.3138, 0.4115, 0.7306], ["O", 0.4581, 0.2805, 0.6922]]}, "definitions": "The barrier for holes is the channel's valence edge less the insulator's, and that for electrons is the insulator's conduction edge less the channel's. By our own rule, the glass's valence edge passes over one filled level for every 20 anions, which in oxides usually puts it 0.2 to 0.7 eV under the highest, and with nitrogen can put it further. Its conduction edge passes over up to as many empty levels that are spread over fewer than ten atoms.", "run_times": ["r²SCAN and HSE06 on the channel's crystal in our DFT code (8 atoms): 40 s on 16 vCPUs (AMD EPYC).", "melt, quench and vibrations of the glass with PET-MAD, 6 runs (100 atoms): 806 to 864 s each on 4 vCPUs (Intel Xeon).", "r²SCAN relaxation of the glass in our DFT code, 6 runs (100 atoms): 93 to 363 s each on 16 vCPUs (AMD EPYC, Intel Xeon).", "levels of the glass in our DFT code, once with HSE06 and twice with dielectric-dependent PBE0, 6 runs (100 atoms): 216 to 385 s each on 16 vCPUs (AMD EPYC).", "melt and quench of the insulator on the channel with PET-MAD, 10 runs (224 atoms): 585 to 1,406 s each on 16 vCPUs (AMD EPYC, Intel Xeon).", "r²SCAN relaxation of the stack in our DFT code, 10 runs (224 atoms): 235 to 624 s each on 16 vCPUs (AMD EPYC, Intel Xeon)."]}